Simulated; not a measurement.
{"formula": "Na3Sc2PuTe6", "space_group": "C2/m", "property": "magnetic ground state among collinear orders", "method": {"name": "r²SCAN+rVV10", "program": "dft", "known_error": "On compounds of Ce, Yb and the actinides in our tests, it told rightly whether a magnet has a net moment or is an antiferromagnet in 29 of 41, and gave moments to 30 of 43 that have no magnetic order."}, "notes": ["The moments are spins alone, and a site's is that within a sphere whose radius is about 0.4 of its atom's shortest bond.", "The values with spin–orbit coupling rest on a further run, with no atom moved and the spins started along c. All the others leave it out. A small change in an actinide's spin doesn't show that the coupling matters little.", "A partly filled 5f shell has several states in r²SCAN, and a calculation can end in one that is up to 0.1 eV per atom above the lowest, with another gap and another ranking of the magnetic orders.", "The moments on plutonium are the spins alone, without the orbital moment, which opposes the spin and is usually as large or larger. The real moments on plutonium, and their order, may be quite different, or they may vanish. With five 5f electrons plutonium's real moment is about 1 μB at most, and with six it is zero, so a larger spin here doesn't mean a larger real moment.", "With moments on an open 5f shell, the gap in r²SCAN+rVV10 was typically one to two thirds of HSE06's in our tests, both without spin–orbit coupling, which may narrow them."], "caution": "Some of these results are doubtful; see the notes after them.", "structure": {"cell": {"a": 7.457, "b": 13.005, "c": 7.791, "beta": 108.88}, "sites": [["Na", "2a", 0, 0, 0], ["Na", "4g", 0, 0.3398, 0], ["Sc", "4h", 0, 0.1677, 0.5], ["Pu", "2d", 0, 0.5, 0.5], ["Te", "4i", 0.2259, 0, 0.7271], ["Te", "8j", 0.2512, 0.3247, 0.7286]], "relaxed_in": "r²SCAN+rVV10", "starting_structure": "a calculated one from the Alexandria database"}, "values": {"magnetic_order": "antiferromagnetic", "kind_of_order_is_decided_in_this_method": true, "net_moment_μB_per_formula_unit": 0.0, "site_moments_μB": {"Pu": [4.95, -4.95]}, "with_spin_orbit": {"sizes_of_spin_moments_μB": {"Pu": 4.76}}, "without_it_on_the_same_k_points": {"sizes_of_spin_moments_μB": {"Pu": 4.95}}, "list_of_orders": [{"order": "the ground state's order (spins opposed in all of the Pu–Pu pairs at 7.46 Å, half at 7.50 Å and all at 7.79 Å)", "energy_meV_per_magnetic_atom": -1.5}, {"order": "spins opposed in all of the Pu–Pu pairs at 7.46 Å, half at 7.50 Å and none at 7.79 Å", "energy_meV_per_magnetic_atom": -1.5}, {"order": "spins opposed in half of the Pu–Pu pairs at 7.46 Å, 3/4 at 7.50 Å and none at 7.79 Å", "energy_meV_per_magnetic_atom": -0.9}, {"order": "spins opposed in none of the Pu–Pu pairs at 7.46 Å, none at 7.50 Å and all at 7.79 Å", "energy_meV_per_magnetic_atom": -0.7}, {"order": "parallel spins", "energy_meV_per_magnetic_atom": 0}]}, "ground_state": {"method": "r²SCAN+rVV10", "program": "dft", "energy_above_hull_meV_per_atom": 7}, "notes_on_the_results": {"notes": ["By their coarse meshes of k-points, the list's energies can be several meV off.", "Spins are opposed in all of the Pu–Pu pairs at 7.46 Å and in half at 7.50 Å. The spins form alternating (1 1 −1) layers, 5.6 Å apart. With its spins parallel, the net moment is 5.00 μB per formula unit, which counts the spin outside the spheres too.", "This is the lowest state found from seven collinear starts. The list's distances and energies, per Pu, are from rougher runs with fewer k-points, on the structure relaxed from parallel spins. With the full k-points, and relaxed only where that promised a gain, this state lies 1.1 meV per Pu below parallel spins. Relaxing this order promised next to no gain, so its structure is the one to which the parallel start relaxed. The list leaves out further states, from +4.0 up.", "The ground state's band edges weren't searched for again with spin–orbit coupling, so its gap with that may be too wide."]}}